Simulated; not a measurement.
{"formula": "Ti2Au8Zn", "space_group": "C2/m", "property": "plasma frequency and Fermi velocity", "method": {"name": "r²SCAN", "program": "The DFT code and BoltzTraP2 26.3.1", "known_error": "In our tests on 28 metals, its plasma frequencies missed the measured ones by 13% in the median and were mostly too high, most of all in the magnets Fe and FeSn, at 1.7 and 2.6 times the measured."}, "notes": ["BoltzTraP2 interpolated the bands from 814 irreducible k-points. The sums over the Fermi surface are at 300 K, without spin–orbit coupling. The plasma frequency is Drude's, unscreened. All electrons are taken to have one mean free path λ, which isn't calculated. Correlations that make electrons heavier are left out."], "caution": "The crystal's structure or ground state is in some doubt; see the notes after the results.", "values": {"plasma_frequency_eV": 3.38, "rms_fermi_velocity_1e5_m_per_s": 4.17, "resistivity_times_mean_free_path_1e-16_ohm_m2": 19.2, "lowest_plasma_frequency_eV": 2.87, "highest_plasma_frequency_eV": 4.01, "resistivity_times_mean_free_path_along_best_axis_1e-16_ohm_m2": 14.2, "resistivity_times_mean_free_path_along_worst_axis_1e-16_ohm_m2": 25.1}, "structure": {"cell": {"a": 13.705, "b": 4.553, "c": 6.844, "beta": 118.23}, "sites": [["Ti", "4i", 0.2906, 0, 0.3441], ["Au", "4i", 0.1157, 0, 0.4314], ["Au", "4i", 0.167, 0, 0.894], ["Au", "4i", 0.3447, 0, 0.8029], ["Au", "4i", 0.4737, 0, 0.2777], ["Zn", "2a", 0, 0, 0]], "relaxed_in": "r²SCAN", "starting_structure": "a calculated one from the Alexandria database"}, "ground_state": {"method": "r²SCAN", "program": "dft", "energy_above_hull_meV_per_atom": 59, "magnetic_order": "none"}, "notes_on_the_results": {"notes": ["The plasma frequency is 4.01 eV along b, 3.17 at 16° from [10−1] and 2.87 at 25° from [101], with a root mean square of 3.38. On their own k-mesh, these sums have 0.43 states per eV and atom at the Fermi level.", "The resistivity times λ is 14.2 × 10⁻¹⁶ Ω m² along b, 21.6 at 7° from [10−1] and 25.1 at 27° from the normal to the ab plane, with a harmonic mean of 19.2.", "The remaining notes are on the crystal's structure and ground state.", "Started from a learned potential's guess instead, DFT relaxes the crystal into another form, with space group C2/m and 16.93 Å³ per atom, which is 9 meV per atom lower, and which the energy above the hull doesn't count."]}, "run_times": {"this_property": ["r²SCAN single point with band energies, 5 runs (11 atoms, 240 k-points): from 14 s (bands at 112 k-points) to 36 s (bands at 814 k-points) on 16 vCPUs, summing to 2.2 min.", "BoltzTraP2, band interpolation and Boltzmann transport, 3 runs (11 atoms, 6 bands): from 4 s (112 irreducible k-points) to 8 s (814 irreducible k-points) on 4 vCPUs (AMD EPYC), summing to 17 s.", "Together these used 36 vCPU-minutes."]}}